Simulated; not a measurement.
{"formula": "EuHg3", "space_group": "P6_3/mmc", "property": "relaxed structure and formation energy", "method": {"name": "r²SCAN", "program": "our DFT code", "known_error": "On alloys and other crystals with few anions or none in our tests, it missed measured formation enthalpies by 0.05 eV per atom and volumes by 1.5% on average. Its competing phases and elements may have used one too. Put on one zero, their energies agreed within 0.13 meV per atom in nine of ten, but about one magnetic run in fifty ended in another state."}, "notes": ["A learned potential took the relaxation's first steps, and DFT finished it. No distortion of lower symmetry was looked for, except any that an order of spins or orbitals brings, so the crystal may be unstable against one.", "The values with spin–orbit coupling rest on a further run, with no atom moved and the spins started along c. All the others leave it out. In our tests on six compounds, our DFT code and VASP differed by 0.01 eV per atom on average in the coupling's effect on the formation energy.", "The hull is built from a list of measured and predicted phases of these elements, in the same method. Most of those were relaxed by a learned potential and then loosely by DFT, which in a few left the potential's cell as it was.", "The states at the Fermi level are averaged over about 0.1 eV.", "r²SCAN puts Eu's filled 4f levels too high, which narrows the gap of a compound of divalent Eu or closes it, and its volume can be 5% too small.", "r²SCAN can choose the wrong magnetic order in a metal."], "values": {"formation_energy_eV_per_atom": -0.475, "energy_above_hull_meV_per_atom": 0, "cohesive_energy_eV_per_atom": 1.37, "band_gap_eV": 0.0, "states_at_fermi_level_per_eV_per_atom": 0.57, "unenhanced_sommerfeld_coefficient_mJ_per_K2_per_mol_of_atoms": 1.35, "density_g_per_cm3": 12.06, "volume_Å3_per_atom": 25.95, "magnetic_order": "antiferromagnetic", "kind_of_order_is_decided_in_this_method": true, "net_moment_μB_per_formula_unit": 0.0, "formation_energy_with_spin_orbit_eV_per_atom": -0.512, "band_gap_with_spin_orbit_eV": 0.0, "states_at_fermi_level_with_spin_orbit_per_eV_per_atom": 0.61, "dimensions_of_bonding": 3, "is_polar": false, "nearest_neighbours_Å": {"Hg–Hg": 3.18, "Eu–Hg": 3.29}, "neighbours": {"Eu": "12 Hg (6 at 3.29 and 6 at 3.42 Å) [anticuboctahedron]", "Hg": "6 Hg (4 at 3.18 and 2 at 3.27 Å) and 4 Eu (2 at 3.29 and 2 at 3.42 Å)"}, "lowest_mixture_of_other_formulas": [{"formula": "EuHg5", "space_group": "C2/m", "share_of_atoms": 0.5, "formation_energy_eV_per_atom": -0.33, "structure_is_by_analogy": true}, {"formula": "EuHg2", "space_group": "P6/mmm", "share_of_atoms": 0.5, "formation_energy_eV_per_atom": -0.555, "structure_is_from": "the Materials Project"}], "energy_above_that_mixture_meV_per_atom": -32}, "structure": {"cell": {"a": 6.841, "c": 5.122}, "sites": [["Eu", "2c", "1/3", "2/3", 0.25], ["Hg", "6h", 0.8407, 0.6814, 0.25]], "relaxed_in": "r²SCAN", "before_relaxation": {"source": "a calculated one from the Materials Project", "space_group": "P6_3/mmc", "cell": {"a": 6.832, "c": 5.17}, "sites": [["Eu", "2c", "1/3", "2/3", 0.25], ["Hg", "6h", 0.84, 0.68, 0.25]]}}, "notes_on_the_results": {"notes": ["The formation energy is relative to distorted bcc Eu (antiferromagnetic in r²SCAN) and solid Hg.", "Another structure of this formula, one built by analogy with a form of CaHg₃, in space group Cmcm, lies 1 meV per atom above the crystal, which counts as a tie, and has nearly the same volume.", "The relaxed crystal is itself among the listed phases, one from the Materials Project, and the Materials Project or the COD lists a sample in its space group."]}, "run_times": {"relaxation_and_ground_state": ["Our DFT code, r²SCAN single point, 5 runs (8 atoms, spin-polarised): from 12 s (80 k-points) to 69 s (640 k-points) on 4 vCPUs (AMD EPYC), summing to 3.1 min.", "Our DFT code, r²SCAN single point, 4 runs (16 atoms, 144 k-points, spin-polarised, light settings): 10 to 23 s each on 16 vCPUs (AMD EPYC), summing to 65 s.", "Our DFT code, r²SCAN relaxation (8 atoms, 252 k-points, spin-polarised, 5 steps): 15 s on 16 vCPUs (AMD EPYC).", "Our DFT code, r²SCAN single point with band energies (8 atoms, 640 k-points, bands at 116 k-points, spin-polarised): 35 s on 16 vCPUs (AMD EPYC).", "Our DFT code, r²SCAN single point with density of states (8 atoms, 150 k-points, 1,200-point k-mesh for the density of states, spin-polarised): 22 s on 16 vCPUs (AMD EPYC).", "Our DFT code, r²SCAN+SOC single point with density of states (8 atoms, 150 k-points, 1,200-point k-mesh for the density of states): 2.8 min on 16 vCPUs (AMD EPYC).", "Together these used 94 vCPU-minutes."]}}